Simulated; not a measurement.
{"material": "amorphous Al₈₈Ti₁₂ oxide", "family": "amorphous high-κ oxides", "design": {"base": "Al", "second": "Ti", "second_percent": 12, "third": null, "third_percent": 0, "fourth": null, "fourth_percent": 0, "nitrogen": 0}, "nominal_atomic_percent": {"Al": 34.38, "O": 60.94, "Ti": 4.69}, "method": "One cell of this glass, which learned potentials quenched from the melt and DFT then relaxed. One cell's values scatter about the glass's. Springs kept the hot anions from pairing. So fast a quench leaves more disorder than a real glass has, and the composition may really crystallise or unmix. VASP then calculated the cells in r²SCAN+rVV10 at one k-point, without spin. A cell counts as relaxed if no force is over 0.15 eV/Å. A learned potential proposes how the ions follow a strain or a field, and directions in which it slides are pinned. That can leave one cell's modulus a fifth too high. The moduli are Voigt's averages, an upper bound. Neighbours are counted within 1.32 times the cation's usual distance to its three nearest anions, and their means are over the cations. The mean bond length averages each kind of bond's median. The formation energy is from the elements' crystals and molecules, whose runs had their own cutoff and k-meshes, with no correction. The electrons' responses are plain r²SCAN's. The spectrum is of independent electrons on a finer mesh, with the empty bands raised by HSE06's shift. Tauc's line is fitted where α is 30,000 to 200,000 per cm, and no gap is given where it ends well below the cells' lowest transitions. The index is at 633 nm, from ε∞ in a finite field, with that spectrum's dispersion.", "check_against_measurements": {"summary": "Against measurements on dense films and bulk glasses of oxides and oxynitrides, this method's mean error, and its root-mean-square error in a change, were: density 1% low and 5% (45 cases); Young's modulus 18% low and 21% (29 cases); index 1% high and 3% (34 cases); dielectric constant κ 3% low and 37% (76 cases); Tauc gap 13% low and 23% (31 cases, and 1 with no value). Over amorphous materials of all sorts, they were 1% high and 2% for 50 bond lengths, and 1% high and 13% for 53 coordination numbers. No formation energy or thermal conductivity was compared.", "properties": {"density": {"bar": "met", "least_change_taken_as_resolved": "12%"}, "Young's modulus": {"bar": "missed, with an error in a change of 21% (23% among films), against a bar of 11% and 64% for predicting no change", "least_change_taken_as_resolved": "26%"}, "refractive index": {"bar": "missed, with an error in a change of 4.1% among films, against a bar of 3.5% and 19% for predicting no change", "least_change_taken_as_resolved": "7%"}, "dielectric constant κ": {"bar": "missed, with an error in a change of 37% (45% among films), against a bar of 15% and 90% for predicting no change", "least_change_taken_as_resolved": "57%"}, "Tauc gap": {"bar": "missed, with an error in a change of 23%, against a bar of 9% and 39% for predicting no change", "least_change_taken_as_resolved": "26%"}, "mean bond length": {"bar": "missed, with an error in a change of 2.7% among films, against a bar of 2% and 22% for predicting no change", "least_change_taken_as_resolved": "4%"}, "mean coordination number": {"bar": "missed, with an error in a change of 13% (15% among films), against a bar of 10% and 69% for predicting no change", "least_change_taken_as_resolved": "17%"}}}, "atoms_in_the_cell": {"Al": 34, "O": 61, "Ti": 5}, "density_g_per_cm3": 3.208, "youngs_modulus_gpa": 157.489, "mean_coordination": 4.718, "mean_bond_length_angstrom": 1.821, "formation_energy_ev_per_atom": -3.231, "bulk_modulus_gpa": 123.125, "shear_modulus_gpa": 61.193, "failures": [], "structure_from_the_learned_potential": {"cubic_cell_side_angstrom": 10.356, "positions_angstrom": {"Al": [[5.876, 4.711, 1.472], [8.957, 5.387, 3.07], [8.645, 9.817, 4.236], [0.599, 2.845, 4.013], [4.263, 9.301, 1.595], [4.292, 4.214, 6.657], [0.795, 7.349, 8.001], [8.019, 2.857, 3.02], [3.827, 0.456, 9.417], [1.682, 1.386, 1.628], [9.259, 5.739, 5.875], [4.12, 7.36, 4.32], [10.018, 10.279, 6.884], [1.925, 4.352, 1.02], [0.327, 6.377, 0.3], [4.322, 3.34, 9.613], [3.581, 3.24, 3.45], [6.936, 2.085, 10.328], [2.498, 9.84, 7.127], [9.852, 8.35, 1.984], [3.513, 6.49, 10.238], [3.792, 7.217, 7.184], [7.299, 0.226, 1.924], [6.037, 6.602, 9.519], [1.303, 9.915, 4.212], [9.939, 2.964, 10.019], [8.33, 7.006, 8.464], [2.015, 8.809, 0.097], [6.873, 4.266, 7.575], [9.566, 2.934, 7.03], [6.568, 9.543, 9.532], [1.289, 6.673, 3.339], [7.389, 1.769, 5.498], [1.874, 2.249, 7.923]], "O": [[4.804, 4.336, 2.788], [7.948, 5.854, 4.544], [5.878, 0.692, 5.423], [3.269, 5.646, 6.67], [9.623, 3.587, 3.08], [4.881, 7.844, 5.922], [4.51, 7.009, 8.76], [3.909, 8.786, 3.338], [2.621, 6.471, 4.431], [5.692, 10.113, 2.496], [2.431, 9.745, 9.047], [8.89, 1.321, 6.602], [6.68, 2.518, 6.993], [0.377, 8.394, 0.536], [2.039, 3.885, 4.098], [7.462, 0.247, 0.165], [5.694, 3.397, 0.367], [4.942, 9.615, 10.25], [5.338, 6.162, 0.665], [1.633, 5.952, 1.76], [0.313, 2.891, 8.385], [2.721, 10.352, 1.189], [1.854, 6.958, 9.518], [8.256, 2.893, 9.522], [7.398, 4.612, 2.389], [1.231, 0.753, 7.147], [7.415, 8.746, 4.827], [8.179, 1.123, 3.996], [10.076, 8.784, 7.755], [5.64, 6.542, 3.934], [2.278, 8.079, 7.098], [3.993, 0.378, 7.505], [7.346, 1.977, 1.742], [2.537, 2.943, 1.862], [8.56, 4.349, 6.847], [8.215, 7.019, 6.704], [7.187, 5.592, 8.736], [5.988, 5.219, 6.209], [9.442, 6.622, 1.852], [3.334, 7.911, 0.926], [3.003, 2.111, 9.324], [8.625, 9.46, 2.49], [2.642, 3.385, 6.822], [7.186, 3.238, 4.526], [1.044, 1.166, 3.373], [0.326, 4.487, 0.272], [6.73, 9.914, 7.83], [9.838, 6.565, 9.096], [4.538, 3.632, 5.013], [2.755, 9.998, 5.231], [10.139, 9.789, 5.149], [7.21, 7.92, 9.529], [0.33, 1.737, 0.638], [0.007, 5.835, 4.282], [0.281, 3.326, 5.679], [0.541, 5.95, 6.734], [3.25, 4.695, 10.246], [5.469, 1.526, 9.232], [3.89, 1.489, 3.537], [5.076, 4.031, 8.198], [0.843, 8.443, 3.204]], "Ti": [[5.739, 0.93, 7.4], [1.77, 4.893, 5.759], [6.005, 4.673, 4.332], [4.541, 0.076, 4.239], [6.781, 7.232, 5.429]]}}, "structure_relaxed_by_dft": {"cubic_cell_side_angstrom": 10.335, "positions_angstrom": {"Al": [[5.877, 4.723, 1.452], [8.933, 5.368, 3.046], [8.618, 9.802, 4.24], [0.589, 2.81, 3.997], [4.267, 9.282, 1.596], [4.3, 4.208, 6.649], [0.802, 7.263, 8.001], [7.999, 2.832, 3.025], [3.797, 0.457, 9.446], [1.678, 1.363, 1.617], [9.229, 5.718, 5.838], [4.093, 7.352, 4.292], [9.932, 10.207, 6.924], [1.945, 4.346, 1.031], [0.321, 6.338, 0.317], [4.328, 3.331, 9.595], [3.577, 3.237, 3.438], [6.933, 2.096, 10.315], [2.494, 9.814, 7.125], [9.833, 8.334, 1.977], [3.57, 6.477, 10.204], [3.759, 7.199, 7.162], [7.286, 0.205, 1.897], [6.099, 6.631, 9.453], [1.288, 9.877, 4.231], [9.932, 2.953, 10.003], [8.439, 7.219, 8.382], [2.034, 8.742, 0.088], [6.881, 4.309, 7.555], [9.551, 2.914, 7.031], [6.549, 9.566, 9.492], [1.285, 6.649, 3.351], [7.372, 1.783, 5.5], [1.874, 2.211, 7.913]], "O": [[4.787, 4.339, 2.756], [7.908, 5.842, 4.508], [5.858, 0.715, 5.412], [3.24, 5.616, 6.692], [9.599, 3.574, 3.08], [4.835, 7.836, 5.895], [4.538, 7.024, 8.717], [3.855, 8.787, 3.332], [2.618, 6.439, 4.437], [5.696, 10.056, 2.499], [2.448, 9.685, 9.022], [8.847, 1.3, 6.632], [6.645, 2.545, 6.981], [0.394, 8.37, 0.537], [2.024, 3.861, 4.087], [7.477, 0.269, 0.14], [5.698, 3.398, 0.37], [4.947, 9.604, 10.235], [5.385, 6.174, 0.621], [1.625, 5.937, 1.774], [0.33, 2.893, 8.373], [2.754, 0.011, 1.148], [1.883, 6.927, 9.497], [8.251, 2.902, 9.505], [7.385, 4.598, 2.374], [1.173, 0.688, 7.197], [7.355, 8.761, 4.813], [8.205, 1.145, 4.019], [9.874, 8.665, 7.801], [5.619, 6.552, 3.897], [2.22, 8.055, 7.075], [3.945, 0.441, 7.498], [7.293, 1.957, 1.761], [2.531, 2.92, 1.863], [8.545, 4.314, 6.779], [8.204, 7.013, 6.629], [7.245, 5.67, 8.638], [5.964, 5.229, 6.179], [9.413, 6.607, 1.831], [3.357, 7.879, 0.933], [2.988, 2.114, 9.331], [8.61, 9.447, 2.491], [2.663, 3.333, 6.812], [7.143, 3.236, 4.51], [1.039, 1.134, 3.367], [0.349, 4.457, 0.286], [6.683, 9.916, 7.783], [9.831, 6.505, 9.086], [4.511, 3.659, 4.991], [2.74, 9.985, 5.249], [10.104, 9.731, 5.186], [7.246, 7.974, 9.493], [0.319, 1.703, 0.633], [10.322, 5.818, 4.266], [0.298, 3.261, 5.673], [0.535, 5.909, 6.712], [3.276, 4.693, 10.248], [5.453, 1.53, 9.23], [3.891, 1.485, 3.534], [5.084, 4.049, 8.193], [0.832, 8.414, 3.217]], "Ti": [[5.692, 0.975, 7.385], [1.769, 4.83, 5.759], [5.986, 4.685, 4.3], [4.524, 0.071, 4.25], [6.756, 7.221, 5.407]]}}, "run_times": ["melt and quench on the learned potential PET-MAD-S 1.6, 4 runs (100 atoms): 3,130 to 3,321 s each on 4 vCPUs (Intel Xeon).", "r²SCAN+rVV10 relaxation in VASP, 6 runs (97 to 100 atoms): 308 to 1,126 s each on 16 vCPUs (AMD EPYC).", "r²SCAN response to a field in VASP, 4 runs (97 to 100 atoms): 614 to 1,057 s each on 16 vCPUs (AMD EPYC, Intel Xeon).", "r²SCAN+rVV10 force constants in VASP, 4 runs (97 to 100 atoms): 489 to 650 s each on 16 vCPUs (AMD EPYC, Intel Xeon).", "r²SCAN+rVV10 elastic constants in VASP, 6 runs (97 to 100 atoms): 659 to 1,119 s each on 16 vCPUs (AMD EPYC, Intel Xeon).", "HSE06 levels in VASP, 4 runs (97 to 100 atoms): 71 to 108 s each on 16 vCPUs (AMD EPYC, Intel Xeon).", "r²SCAN optical spectrum in VASP, 4 runs (97 to 100 atoms): 251 to 524 s each on 16 vCPUs (AMD EPYC, Intel Xeon).", "melt and quench on the learned potential PET-MAD-S 1.6 (with VASP's single points, to correct its pressure), 2 runs (97 atoms): 5,460 to 5,465 s each on 4 vCPUs (AMD EPYC)."]}